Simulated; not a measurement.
{"formula": "Ba2BiF8", "space_group": "Imm2", "property": "dielectric response", "method": {"name": "PBEsol perturbation theory, at 0 K", "program": "dft", "known_error": "In our tests of PBEsol on magnetic insulators, nearly all with a U, the electronic permittivity was typically 17% above the measured one (17 crystals, whose mean errors ran from 5 to 40%), and the static one typically 15% off, mostly too high, and at worst by about 43% (19, many measured at room temperature)."}, "notes": ["The values leave out spin–orbit coupling.", "The remaining notes are on the crystal's structure and ground state.", "r²SCAN can choose the wrong magnetic order, or give one to a crystal that really has none."], "caution": "The crystal's structure or ground state is in some doubt; see the notes after the results.", "structure": {"cell": {"a": 5.611, "b": 13.117, "c": 4.569}, "sites": [["Ba", "4d", 0, 0.3181, 0], ["Bi", "2a", 0, 0, 0.1258], ["F", "4c", 0.2411, 0, 0.4866], ["F", "4d", 0, 0.2041, 0.4823], ["F", "8e", 0.246, 0.1196, 0.9986]], "relaxed_in": "r²SCAN", "starting_structure": "a calculated one from the Alexandria database"}, "values": {"static_permittivity": null, "electronic_permittivity": null, "ionic_permittivity": null, "refractive_index": null, "principal_refractive_indices": null, "birefringence": null, "reflectance_below_the_gap": null, "electronic_polarisability_Å3_per_formula_unit": null, "static_permittivity_tensor": null, "electronic_permittivity_tensor": null, "born_charges_e": null, "infrared_active_frequencies_cm-1": null, "permittivity_that_each_adds": null, "other_optical_frequencies_cm-1": null, "highest_polar_longitudinal_frequency_cm-1": null}, "ground_state": {"method": "r²SCAN", "program": "dft", "energy_above_hull_meV_per_atom": 53, "magnetic_order": "ferromagnetic", "kind_of_order_is_decided_in_this_method": false}, "notes_on_the_results": {"notes": ["No permittivity is given. In r²SCAN the gap is under 0.3 eV, so the crystal was relaxed again in PBEsol. These results are for that crystal, and the structure that is given is the one from which it began. The new cell is 1.3% smaller. In PBEsol the crystal has no gap, so it screens a steady field completely.", "The remaining notes are on the crystal's structure and ground state.", "The magnetic order is undecided, since a rougher run with opposed spins, which are slight within the atomic spheres, ended near or below parallel spins and wasn't followed up.", "In r²SCAN, a gap as narrow as this crystal's is often half the real one, or less.", "By the formula's charges, its Bi has a partly filled s shell, so in the real crystal those ions may split into two valences, and have no moments. In our tests the lowest forms of BaBiO₃, SrBiO₃ and BiO₂ had two Bi sites and no moments."]}, "run_times": {"this_property": ["PBEsol single point (11 atoms, 48 k-points, spin-polarised): 15 s on 4 vCPUs (Intel Xeon).", "PBEsol single point (11 atoms, 540 k-points, spin-polarised): 20 s on 16 vCPUs (Intel Xeon).", "PBEsol relaxation (11 atoms, 240 k-points, spin-polarised, 6 steps): 21 s on 16 vCPUs (Intel Xeon).", "PBEsol single point with band energies, 4 runs (11 atoms, 540 k-points, spin-polarised): from 20 s (bands at 22 k-points) to 60 s (bands at 711 k-points) on 16 vCPUs (Intel Xeon), summing to 2.2 min.", "Together these used 48 vCPU-minutes."]}}